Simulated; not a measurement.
{"material": "amorphous SiO₂/largely crystalline HfO₂ with an oxide layer of 50% B and 50% Pa, at 3.6×10¹⁴ cations/cm²", "family": "thinner and thicker dipole layers between amorphous silica and largely crystalline hafnia", "design": {"dopant": "Pa", "codopant": "B", "share": 50, "cations": 4}, "added_cations_1e14_per_cm2": {"B": 1.81, "Pa": 1.81}, "method": "Learned potentials made this structure. NEP89 quenched the two films, and PET-MAD relaxed them, and then, with every mass set to 25 u, melted the middle of the stack at 5000 K, held it at 3200 K for 4.5 ps, cooled it to 1400 K in 9 ps and then to 100 K, and relaxed it. r²SCAN at 500 eV (PAW, Γ point, dipole correction) then relaxed it for up to 12 steps, towards 0.12 eV/Å. Atoms tagged 0 stayed where the potentials put them, and those tagged 2 moved as one body. The undoped stacks' and crystalline oxides' values were calculated beforehand in the DFT code, with the same PAW files. A threshold shift is the vacuum step of a blank, which is the same stack with a layer of HfO₂, less this stack's. The blank's layer has as many cations as this one. What HSE06 adds to the blank is taken from a blank with eight. No cell was tested for whether bonds still join the silica to the hafnia.", "check_against_measurements": "At this dose the method failed its check. With La, Al and Y, mean shifts from the blank were 0.165 V off, where predicting no shift gives 0.166, though the three came out in the measured order. From the stack with no layer, which wasn't the check's zero, they were 0.05 V off. The measured values were interpolated or scaled from other doses, and the other elements and quantities are unchecked at this one. No measured shift was compared for B. No measured shift was compared for Pa.", "limits": "There is no silicon channel, gate metal or fixed charge, and the layer was put at the interface by hand. The potentials have no explicit long-range electrostatics. PET-MAD's energies favour large dipoles more than r²SCAN's do, so it probably exaggerates differences between layers. The slab's free faces can set its gap. The melt's height is fixed by an assumed volume for each oxide, which the added thickness mostly repeats.", "note": "This is one small glass. Its step scatters from glass to glass by 0.6 to 1.2 V, depending on the layer, so only the mean of many is a prediction. A state's shares are as the DFT code divides it among the atoms, and another division would give other shares.", "zero_of_the_shifts": "The blank only adds HfO₂ to HfO₂, which should shift nothing, yet its vacuum step lies 0.21 ± 0.05 V from that of the stack with no layer, for an unknown cause. So the zero of these shifts is unsure by about that much, and those from the blank were mostly more negative than the measured ones.", "threshold_shift_of_all_cells_V": {"mean": -0.231, "standard_error": 0.065, "cells": 126, "mean_from_the_stack_with_no_layer": -0.014}, "r2SCAN": {"vacuum_step_hafnia_less_silica_eV": -1.426, "slab_gap_eV": 2.912, "highest_filled_state_shares": {"O": 0.94, "Si": 0.0, "Hf": 0.06, "B": 0.0, "Pa": 0.0}, "lowest_empty_state_shares": {"O": 0.09, "Si": 0.0, "Hf": 0.01, "B": 0.0, "Pa": 0.9}, "threshold_shift_V": -0.361, "largest_force_left_eV_per_angstrom": 0.11, "dopants": {"B": {"effective_coordination_number": 3.43, "oxygen_bond_angstrom": 1.43, "share_of_its_oxygens_on_Si": 0.14, "share_of_its_oxygens_on_Hf": 0.86}, "Pa": {"effective_coordination_number": 5.23, "oxygen_bond_angstrom": 2.175, "share_of_its_oxygens_on_Si": 0.25, "share_of_its_oxygens_on_Hf": 0.83}}, "Si_O_Si_bridges": 44, "oxygens_on_one_Si": 8, "O_O_bonds": 0}, "structure_from_the_learned_potentials": {"cell_angstrom": [10.5, 10.5, 28.0], "elements": "O O O O O Si Si O Si Si Si Si O O O O O O Si O O O Si O Si Si O Si Si O O O O O O Si O O O O Si O O O O Si Si Si O O O Si Si Si O O O O O O O Si O O O Si O O Si Si O O Hf O O O Hf Hf O O O O Hf O O Hf O O Hf O Hf O O O Hf O O O O O Hf Hf O O O O O O O Hf O O O O O O O Hf Hf Hf Hf O O O O O Hf O O Hf Hf O O Hf Hf O O Hf Hf O Hf Hf O O O O O O O B O Pa B O O Pa", "tags": "000111011101001011000011101100111010001100010100101011000010011110001111122112112121112111222211122221122222211211121122211122222212112112111221111111111111", "positions_angstrom": [[0.65, 7.372, 8.684], [7.923, 1.244, 8.913], [8.606, 9.774, 5.9], [2.375, 2.557, 13.271], [3.111, 7.481, 12.811], [8.183, 6.45, 9.94], [7.054, 9.508, 6.343], [9.406, 5.364, 10.152], [8.152, 2.8, 9.235], [6.95, 4.374, 11.451], [3.577, 5.791, 7.275], [4.53, 7.175, 12.04], [9.646, 9.429, 8.208], [1.666, 3.479, 5.348], [8.943, 7.864, 10.198], [0.365, 2.667, 7.446], [1.023, 0.351, 14.249], [1.706, 6.051, 11.224], [6.63, 6.561, 7.078], [2.725, 1.775, 6.97], [2.504, 6.864, 6.676], [7.392, 6.573, 8.523], [2.22, 1.403, 14.459], [1.292, 1.417, 11.283], [5.126, 0.274, 14.08], [6.426, 0.661, 8.65], [5.547, 0.343, 9.958], [9.631, 4.068, 11.139], [10.016, 9.482, 6.64], [9.395, 3.806, 5.575], [9.515, 2.829, 10.095], [8.389, 4.058, 12.179], [5.039, 8.453, 11.17], [0.58, 0.2, 6.457], [5.066, 0.224, 12.47], [1.262, 1.297, 7.459], [8.175, 3.65, 7.888], [7.003, 2.709, 5.649], [6.928, 3.444, 10.106], [2.745, 3.701, 10.788], [0.353, 3.848, 6.299], [1.536, 0.612, 8.888], [5.041, 6.431, 7.367], [3.115, 10.13, 10.75], [3.737, 4.37, 6.529], [1.672, 6.706, 12.744], [5.783, 1.675, 5.958], [3.136, 2.977, 5.964], [6.092, 1.522, 14.502], [4.432, 2.27, 5.231], [5.767, 6.361, 16.547], [7.929, 3.869, 6.302], [2.896, 5.294, 10.364], [1.627, 0.118, 10.395], [6.676, 9.743, 7.916], [6.801, 7.912, 6.173], [5.627, 1.62, 7.593], [6.175, 0.134, 5.516], [1.458, 5.761, 14.069], [0.434, 5.36, 6.916], [0.163, 8.031, 6.223], [10.22, 8.512, 9.42], [0.569, 9.39, 10.489], [5.782, 3.959, 12.429], [4.255, 5.949, 10.985], [0.928, 6.899, 7.129], [2.892, 5.455, 8.706], [7.207, 5.324, 6.191], [4.696, 10.034, 11.07], [1.757, 2.869, 11.8], [0.46, 3.826, 11.993], [9.107, 6.746, 14.059], [10.394, 2.564, 17.02], [1.538, 0.222, 20.756], [10.282, 8.328, 22.766], [10.05, 9.314, 19.23], [5.75, 3.57, 14.359], [3.285, 1.639, 21.239], [4.037, 4.375, 14.704], [8.41, 2.985, 17.272], [6.786, 0.269, 22.711], [9.959, 1.195, 19.143], [10.283, 6.887, 21.242], [5.616, 6.909, 13.237], [5.851, 4.594, 18.503], [8.826, 7.819, 18.166], [5.033, 8.002, 20.952], [3.267, 6.559, 19.104], [1.204, 10.34, 18.726], [3.609, 0.596, 14.572], [5.034, 9.475, 22.341], [8.545, 5.474, 20.757], [3.284, 0.27, 22.712], [8.531, 8.0, 20.955], [4.668, 2.945, 18.189], [8.11, 10.107, 18.368], [8.823, 0.873, 15.756], [6.78, 8.328, 22.769], [5.034, 2.753, 20.949], [6.786, 5.518, 22.711], [5.034, 4.225, 22.34], [1.538, 5.487, 18.634], [7.135, 7.002, 19.059], [10.287, 5.519, 22.716], [3.284, 5.52, 22.714], [3.285, 8.33, 22.767], [8.545, 0.222, 20.757], [1.536, 5.472, 20.757], [10.286, 0.268, 22.714], [10.309, 6.143, 15.638], [2.823, 9.356, 18.534], [8.534, 2.751, 20.954], [3.214, 4.15, 17.5], [0.625, 0.525, 16.961], [0.675, 3.694, 18.355], [1.534, 8.0, 20.956], [10.418, 6.706, 19.019], [2.335, 4.377, 15.613], [3.283, 6.89, 21.241], [6.782, 6.889, 21.242], [1.534, 9.475, 22.342], [1.574, 6.02, 16.676], [6.404, 1.642, 18.965], [4.909, 0.863, 17.117], [5.039, 0.226, 20.756], [10.286, 3.078, 22.764], [8.535, 9.474, 22.341], [6.782, 3.079, 22.765], [1.537, 2.75, 20.952], [1.537, 4.224, 22.341], [10.157, 9.952, 15.362], [3.286, 3.078, 22.766], [5.37, 8.646, 18.068], [5.2, 6.704, 18.433], [6.783, 1.641, 21.241], [8.773, 6.024, 16.964], [10.311, 8.18, 16.374], [8.538, 4.224, 22.341], [4.544, 10.248, 18.733], [5.886, 3.087, 16.51], [7.225, 4.649, 17.019], [10.286, 1.637, 21.24], [5.035, 5.475, 20.755], [3.345, 1.569, 19.124], [5.749, 9.421, 14.724], [0.414, 7.755, 12.827], [9.149, 9.057, 13.811], [7.729, 8.415, 16.404], [0.049, 4.11, 15.687], [9.103, 10.486, 19.309], [7.056, 5.963, 11.013], [7.069, 1.045, 16.938], [9.705, 7.863, 13.478], [7.126, 4.855, 14.991], [1.936, 2.367, 15.759], [6.77, 7.486, 14.909]]}, "structure_after_r2SCAN": {"cell_angstrom": [10.5, 10.5, 28.0], "elements": "O O O O O Si Si O Si Si Si Si O O O O O O Si O O O Si O Si Si O Si Si O O O O O O Si O O O O Si O O O O Si Si Si O O O Si Si Si O O O O O O O Si O O O Si O O Si Si O O Hf O O O Hf Hf O O O O Hf O O Hf O O Hf O Hf O O O Hf O O O O O Hf Hf O O O O O O O Hf O O O O O O O Hf Hf Hf Hf O O O O O Hf O O Hf Hf O O Hf Hf O O Hf Hf O Hf Hf O O O O O O O B O Pa B O O Pa", "tags": "000111011101001011000011101100111010001100010100101011000010011110001111122112112121112111222211122221122222211211121122211122222212112112111221111111111111", "positions_angstrom": [[0.65, 7.372, 8.684], [7.923, 1.244, 8.913], [8.606, 9.774, 5.9], [2.475, 2.68, 13.193], [3.126, 7.632, 12.758], [8.202, 6.468, 9.923], [7.054, 9.508, 6.343], [9.416, 5.378, 10.128], [8.153, 2.8, 9.233], [6.961, 4.412, 11.417], [3.577, 5.791, 7.275], [4.551, 7.296, 12.024], [9.646, 9.429, 8.208], [1.666, 3.479, 5.348], [8.96, 7.877, 10.204], [0.365, 2.667, 7.446], [1.09, 0.548, 14.182], [1.714, 6.159, 11.187], [6.63, 6.561, 7.078], [2.725, 1.775, 6.97], [2.504, 6.864, 6.676], [7.392, 6.573, 8.523], [2.265, 1.612, 14.426], [1.326, 1.48, 11.261], [5.127, 0.498, 14.04], [6.426, 0.661, 8.65], [5.538, 0.408, 9.953], [9.64, 4.088, 11.118], [10.016, 9.482, 6.64], [9.395, 3.806, 5.575], [9.516, 2.841, 10.09], [8.393, 4.086, 12.156], [5.108, 8.591, 11.216], [0.58, 0.2, 6.457], [4.967, 0.457, 12.435], [1.262, 1.297, 7.459], [8.175, 3.65, 7.888], [7.003, 2.709, 5.649], [6.931, 3.455, 10.096], [2.772, 3.795, 10.766], [0.353, 3.848, 6.299], [1.536, 0.612, 8.888], [5.041, 6.431, 7.367], [3.103, 10.138, 10.738], [3.737, 4.37, 6.529], [1.686, 6.875, 12.667], [5.783, 1.675, 5.958], [3.136, 2.977, 5.964], [6.123, 1.728, 14.458], [4.432, 2.27, 5.231], [5.836, 6.64, 16.448], [7.929, 3.869, 6.302], [2.911, 5.382, 10.356], [1.621, 0.154, 10.4], [6.676, 9.743, 7.916], [6.801, 7.912, 6.173], [5.627, 1.62, 7.593], [6.175, 0.134, 5.516], [1.454, 5.949, 13.992], [0.434, 5.36, 6.916], [0.163, 8.031, 6.223], [10.232, 8.526, 9.419], [0.564, 9.425, 10.483], [5.762, 4.057, 12.378], [4.264, 6.081, 10.959], [0.928, 6.899, 7.129], [2.892, 5.455, 8.706], [7.207, 5.324, 6.191], [4.678, 10.147, 11.078], [1.791, 2.943, 11.753], [0.48, 3.876, 11.96], [9.086, 7.055, 13.949], [10.41, 2.824, 16.905], [1.55, 0.566, 20.626], [10.294, 8.672, 22.636], [10.046, 9.621, 19.14], [5.756, 3.792, 14.315], [3.297, 1.983, 21.109], [4.036, 4.577, 14.644], [8.419, 3.272, 17.2], [6.798, 0.613, 22.58], [9.973, 1.506, 19.002], [10.295, 7.232, 21.112], [5.629, 7.02, 13.227], [5.89, 4.889, 18.412], [8.823, 8.143, 18.04], [5.045, 8.346, 20.822], [3.269, 6.884, 18.977], [1.213, 10.611, 18.622], [3.653, 0.825, 14.646], [5.046, 9.819, 22.211], [8.557, 5.818, 20.626], [3.296, 0.614, 22.582], [8.543, 8.344, 20.824], [4.7, 3.242, 18.113], [8.117, 10.412, 18.256], [8.902, 1.21, 15.704], [6.792, 8.672, 22.638], [5.046, 3.097, 20.819], [6.798, 5.862, 22.581], [5.046, 4.569, 22.209], [1.54, 5.811, 18.521], [7.142, 7.32, 18.938], [10.299, 5.863, 22.586], [3.296, 5.864, 22.584], [3.297, 8.674, 22.636], [8.557, 0.566, 20.626], [1.548, 5.816, 20.627], [10.298, 0.612, 22.584], [10.32, 6.415, 15.513], [2.838, 9.654, 18.421], [8.547, 3.095, 20.824], [3.269, 4.465, 17.419], [0.68, 0.783, 16.855], [0.72, 3.996, 18.202], [1.546, 8.344, 20.825], [10.417, 7.029, 18.888], [2.337, 4.64, 15.556], [3.295, 7.234, 21.111], [6.794, 7.233, 21.112], [1.547, 9.819, 22.211], [1.563, 6.311, 16.565], [6.475, 2.0, 18.871], [5.0, 1.126, 17.046], [5.051, 0.57, 20.626], [10.298, 3.422, 22.633], [8.547, 9.818, 22.211], [6.795, 3.423, 22.635], [1.549, 3.095, 20.822], [1.549, 4.568, 22.211], [10.176, 10.227, 15.279], [3.299, 3.422, 22.635], [5.365, 8.904, 17.946], [5.204, 6.966, 18.326], [6.796, 1.985, 21.11], [8.762, 6.348, 16.826], [10.334, 8.464, 16.278], [8.55, 4.568, 22.21], [4.563, 10.502, 18.626], [5.926, 3.36, 16.443], [7.262, 4.95, 16.93], [10.298, 1.981, 21.109], [5.048, 5.819, 20.625], [3.377, 1.869, 19.004], [5.752, 9.605, 14.578], [0.461, 7.954, 12.758], [9.246, 9.368, 13.668], [7.76, 8.749, 16.249], [0.032, 4.395, 15.609], [9.118, 10.797, 19.198], [7.073, 5.999, 10.997], [7.134, 1.403, 16.869], [9.748, 8.144, 13.373], [7.145, 5.083, 14.9], [1.913, 2.638, 15.665], [6.817, 7.726, 14.819]]}, "run_times": ["melt and quench of 2 cells with the learned potential PET-MAD, 64 runs (156 atoms): 2,902 to 4,770 s each on 4 vCPUs (AMD EPYC).", "r²SCAN relaxation, 127 runs (156 atoms): 248 to 3,036 s each on 16 vCPUs (AMD EPYC, Intel Xeon).", "HSE06 single point, 4 runs (156 atoms): 382 to 562 s each on 16 vCPUs (AMD EPYC)."]}